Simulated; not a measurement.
{"material": "amorphous SiO₂/largely crystalline HfO₂ with an oxide layer of Ca", "family": "dipole layers between amorphous silica and largely crystalline hafnia", "design": {"dopant": "Ca", "codopant": null, "share": 50}, "added_cations_1e14_per_cm2": {"Ca": 7.26}, "method": "Learned potentials made this structure. NEP89 quenched the two films, and PET-MAD relaxed them, and then, with every mass set to 25 u, melted the middle of the stack at 5000 K, held it at 3200 K for 4.5 ps, cooled it to 1400 K in 9 ps and then to 100 K, and relaxed it. r²SCAN at 500 eV (PAW, Γ point, dipole correction) then relaxed it for up to 12 steps, towards 0.12 eV/Å. Atoms tagged 0 stayed where the potentials put them, and those tagged 2 moved as one body. The undoped stacks' and crystalline oxides' values were calculated beforehand in the DFT code, with the same PAW files. A threshold shift is the vacuum step of a blank, which is the same stack with a layer of HfO₂, less this stack's.", "check_against_measurements": "This method missed its check: for six elements, differences between mean shifts were 0.32 V off, where 0.25 was allowed and predicting no change gives 0.44. That supports a large change's direction, and not its size. The other quantities are unchecked. No measured shift was compared for Ca.", "limits": "There is no silicon channel, gate metal or fixed charge, and the layer was put at the interface by hand. The potentials have no explicit long-range electrostatics. PET-MAD's energies favour large dipoles more than r²SCAN's do, so it probably exaggerates differences between layers. The slab's free faces can set its gap. The melt's height is fixed by an assumed volume for each oxide, which the added thickness mostly repeats.", "note": "This is one small glass. Its step scatters from glass to glass by 0.6 to 1.2 V, depending on the layer, so only the mean of many is a prediction. A state's shares are as the DFT code divides it among the atoms, and another division would give other shares.", "zero_of_the_shifts": "The blank only adds HfO₂ to HfO₂, which should shift nothing, yet its vacuum step lies 0.26 ± 0.05 V from that of the stack with no layer, for an unknown cause. So the zero of these shifts is unsure by about that much, and those from the blank were mostly more negative than the measured ones.", "threshold_shift_of_all_cells_V": {"mean": -0.842, "standard_error": 0.079, "cells": 128, "mean_from_the_stack_with_no_layer": -0.578}, "r2SCAN": {"vacuum_step_hafnia_less_silica_eV": -0.831, "slab_gap_eV": 4.264, "highest_filled_state_shares": {"O": 0.92, "Si": 0.0, "Hf": 0.02, "Ca": 0.05}, "lowest_empty_state_shares": {"O": 0.41, "Si": 0.01, "Hf": 0.57, "Ca": 0.01}, "threshold_shift_V": -0.196, "largest_force_left_eV_per_angstrom": 0.285, "dopants": {"Ca": {"effective_coordination_number": 4.28, "oxygen_bond_angstrom": 2.308, "share_of_its_oxygens_on_Si": 0.43, "share_of_its_oxygens_on_Hf": 0.52}}, "Si_O_Si_bridges": 45, "oxygens_on_one_Si": 6, "O_O_bonds": 0}, "structure_from_the_learned_potentials": {"cell_angstrom": [10.5, 10.5, 29.0], "elements": "O Si O Si O O O O O O Si O Si O O O O Si O Si O O O Si O O Si O O O O Si Si Si O O Si O Si O O O O O O O Si Si Si O Si O Si Si O Si O O O O Si O Si Si O O O O O O Si O O Hf O O O O O O O Hf O O Hf O O Hf Hf Hf Hf O O O O O Hf O O O O O Hf O Hf Hf Hf O Hf O Hf Hf O O O Hf O Hf Hf O O O O Hf O O O O O O Hf O O Hf O O Hf O O Hf Hf O O O O O O O Ca Ca Ca Ca O O Ca Ca Ca O O Ca", "tags": "1000110001011011010110111001100111110001110011100010011110000100000001001121121222111222111222112121122121211221121121122122122221122211211222111111111111111111", "positions_angstrom": [[1.396, 3.363, 10.467], [8.499, 0.38, 6.666], [6.005, 5.307, 8.258], [9.253, 5.872, 7.201], [6.965, 3.534, 10.107], [4.751, 6.97, 10.246], [2.183, 1.842, 8.447], [8.112, 10.235, 8.109], [0.698, 2.908, 6.526], [6.183, 9.065, 9.71], [9.8, 2.844, 7.374], [0.177, 5.643, 10.148], [0.99, 1.989, 9.602], [5.594, 0.103, 7.64], [2.73, 5.515, 11.272], [8.66, 1.908, 11.534], [1.512, 9.627, 8.116], [5.483, 8.28, 10.935], [10.091, 1.973, 8.71], [9.422, 6.694, 10.089], [4.406, 4.209, 10.018], [7.318, 10.379, 5.654], [6.691, 1.006, 9.98], [4.318, 5.578, 10.922], [6.159, 2.334, 12.318], [7.854, 5.862, 6.369], [1.434, 7.113, 6.352], [9.701, 10.048, 12.418], [2.682, 8.551, 10.058], [1.994, 0.681, 6.086], [9.397, 4.352, 7.74], [0.115, 8.777, 12.048], [10.017, 1.151, 12.081], [1.232, 4.855, 11.07], [10.496, 7.615, 13.2], [6.545, 7.772, 12.048], [5.011, 2.874, 6.451], [5.503, 6.865, 6.151], [4.252, 7.87, 6.159], [8.193, 6.127, 11.049], [3.159, 0.662, 10.988], [0.541, 0.979, 10.784], [9.069, 6.907, 8.465], [4.816, 9.271, 5.443], [10.062, 8.091, 10.679], [4.357, 9.034, 11.871], [6.999, 6.208, 12.247], [2.5, 8.381, 8.507], [2.096, 2.129, 6.842], [8.59, 2.023, 6.644], [2.949, 9.638, 11.235], [5.71, 4.23, 5.87], [5.738, 3.947, 9.135], [0.821, 6.244, 13.673], [0.057, 5.809, 14.99], [7.128, 2.165, 11.047], [0.646, 4.973, 12.604], [1.685, 7.072, 7.971], [0.053, 6.23, 6.233], [9.991, 10.393, 6.36], [1.025, 9.971, 6.585], [7.344, 5.763, 13.734], [6.66, 10.376, 8.822], [6.28, 5.552, 6.657], [3.852, 8.416, 7.626], [5.303, 1.534, 5.569], [3.381, 3.003, 6.417], [5.571, 2.79, 7.996], [1.128, 8.597, 5.757], [5.507, 5.363, 12.038], [5.718, 0.02, 6.017], [2.946, 6.941, 5.666], [8.429, 2.426, 18.971], [7.947, 9.248, 18.094], [6.415, 9.168, 21.737], [6.675, 5.533, 17.776], [1.101, 7.751, 19.779], [6.412, 3.921, 21.738], [3.116, 2.892, 17.705], [8.165, 3.595, 23.549], [8.165, 8.846, 23.55], [4.663, 5.035, 22.032], [1.376, 9.253, 16.04], [1.24, 0.001, 19.836], [9.895, 1.128, 19.452], [9.914, 9.169, 21.734], [1.171, 1.153, 23.497], [8.163, 10.284, 22.024], [1.228, 4.011, 17.94], [2.998, 1.472, 19.347], [8.026, 3.984, 17.69], [9.917, 1.194, 21.543], [4.665, 1.153, 23.496], [2.911, 3.922, 21.739], [4.892, 4.821, 16.054], [9.823, 10.277, 17.964], [4.665, 10.283, 22.025], [4.649, 0.098, 19.792], [1.162, 3.593, 23.557], [5.997, 8.175, 18.51], [7.892, 8.358, 16.377], [6.414, 6.445, 21.547], [2.913, 7.699, 23.129], [9.883, 4.91, 17.934], [2.913, 2.446, 23.124], [4.672, 4.207, 17.98], [9.914, 2.448, 23.125], [2.727, 5.42, 17.777], [1.212, 9.146, 18.088], [1.16, 8.846, 23.551], [1.164, 5.033, 22.032], [9.97, 6.51, 19.345], [6.416, 0.151, 17.805], [2.916, 1.199, 21.537], [8.071, 0.073, 19.93], [2.729, 6.594, 19.459], [4.66, 3.593, 23.553], [6.64, 6.565, 19.491], [4.634, 9.468, 17.726], [9.917, 3.918, 21.738], [8.157, 1.156, 23.494], [1.18, 5.197, 19.87], [1.17, 6.405, 23.501], [1.163, 10.285, 22.024], [8.183, 5.244, 19.922], [2.918, 6.449, 21.544], [2.912, 9.173, 21.742], [9.914, 6.445, 21.547], [8.166, 6.405, 23.502], [0.994, 2.421, 19.14], [6.348, 1.482, 19.36], [6.412, 1.195, 21.538], [4.665, 8.842, 23.55], [6.415, 7.697, 23.129], [1.034, 3.338, 16.092], [8.037, 3.571, 15.808], [9.914, 7.701, 23.126], [4.683, 5.58, 19.701], [3.143, 8.223, 18.382], [6.412, 2.448, 23.122], [8.166, 5.035, 22.029], [4.664, 6.402, 23.506], [2.961, 0.264, 17.692], [4.631, 2.664, 19.71], [4.68, 8.682, 15.934], [0.108, 1.893, 13.346], [1.708, 9.214, 12.258], [6.227, 2.927, 17.86], [3.898, 2.358, 12.097], [2.318, 1.543, 15.747], [2.928, 8.598, 14.564], [9.919, 7.962, 15.583], [8.325, 7.772, 19.46], [3.669, 2.716, 14.291], [9.874, 3.667, 14.542], [6.249, 6.896, 15.828], [6.085, 3.579, 14.448], [2.371, 6.546, 13.96], [10.366, 7.642, 17.704], [2.871, 4.638, 15.184]]}, "structure_after_r2SCAN": {"cell_angstrom": [10.5, 10.5, 29.0], "elements": "O Si O Si O O O O O O Si O Si O O O O Si O Si O O O Si O O Si O O O O Si Si Si O O Si O Si O O O O O O O Si Si Si O Si O Si Si O Si O O O O Si O Si Si O O O O O O Si O O Hf O O O O O O O Hf O O Hf O O Hf Hf Hf Hf O O O O O Hf O O O O O Hf O Hf Hf Hf O Hf O Hf Hf O O O Hf O Hf Hf O O O O Hf O O O O O O Hf O O Hf O O Hf O O Hf Hf O O O O O O O Ca Ca Ca Ca O O Ca Ca Ca O O Ca", "tags": "1000110001011011010110111001100111110001110011100010011110000100000001001121121222111222111222112121122121211221121121122122122221122211211222111111111111111111", "positions_angstrom": [[1.417, 3.366, 10.405], [8.499, 0.38, 6.666], [6.005, 5.307, 8.258], [9.253, 5.872, 7.201], [6.956, 3.516, 10.112], [4.746, 6.989, 10.202], [2.183, 1.842, 8.447], [8.112, 10.235, 8.109], [0.698, 2.908, 6.526], [6.177, 9.048, 9.639], [9.8, 2.844, 7.374], [0.267, 5.716, 10.102], [0.994, 1.979, 9.589], [5.594, 0.103, 7.64], [2.778, 5.502, 11.251], [8.652, 1.925, 11.549], [1.512, 9.627, 8.116], [5.486, 8.297, 10.879], [10.091, 1.973, 8.71], [9.493, 6.744, 10.043], [4.42, 4.22, 10.018], [7.318, 10.379, 5.654], [6.695, 0.991, 9.984], [4.372, 5.601, 10.917], [6.13, 2.258, 12.309], [7.854, 5.862, 6.369], [1.434, 7.113, 6.352], [9.672, 10.011, 12.368], [2.649, 8.472, 10.062], [1.994, 0.681, 6.086], [9.397, 4.352, 7.74], [0.142, 8.81, 11.905], [9.986, 1.114, 12.053], [1.284, 4.86, 11.002], [10.568, 7.548, 12.927], [6.582, 7.83, 11.961], [5.011, 2.874, 6.451], [5.503, 6.865, 6.151], [4.252, 7.87, 6.159], [8.268, 6.178, 10.971], [3.14, 0.636, 10.745], [0.52, 0.984, 10.773], [9.069, 6.907, 8.465], [4.816, 9.271, 5.443], [10.099, 8.198, 10.506], [4.36, 9.075, 11.796], [7.092, 6.281, 12.17], [2.5, 8.381, 8.507], [2.096, 2.129, 6.842], [8.59, 2.023, 6.644], [2.96, 9.648, 11.134], [5.71, 4.23, 5.87], [5.738, 3.947, 9.135], [0.81, 6.199, 13.548], [-0.07, 5.847, 14.798], [7.112, 2.15, 11.053], [0.66, 4.887, 12.514], [1.685, 7.072, 7.971], [0.053, 6.23, 6.233], [9.991, 10.393, 6.36], [1.025, 9.971, 6.585], [7.572, 5.976, 13.637], [6.66, 10.376, 8.822], [6.28, 5.552, 6.657], [3.852, 8.416, 7.626], [5.303, 1.534, 5.569], [3.381, 3.003, 6.417], [5.571, 2.79, 7.996], [1.128, 8.597, 5.757], [5.611, 5.427, 11.972], [5.718, 0.02, 6.017], [2.946, 6.941, 5.666], [8.157, 2.409, 18.584], [7.781, 9.194, 17.602], [6.206, 9.122, 21.206], [6.445, 5.478, 17.295], [0.888, 7.709, 19.2], [6.203, 3.876, 21.208], [2.872, 2.894, 17.321], [7.956, 3.55, 23.018], [7.955, 8.801, 23.019], [4.453, 4.99, 21.501], [1.097, 9.274, 15.53], [1.009, -0.042, 19.305], [9.673, 1.118, 18.939], [9.704, 9.124, 21.203], [0.962, 1.107, 22.966], [7.954, 10.239, 21.493], [1.022, 3.989, 17.458], [2.771, 1.431, 18.823], [7.825, 3.956, 17.307], [9.707, 1.149, 21.012], [4.456, 1.107, 22.965], [2.702, 3.877, 21.208], [4.722, 4.575, 15.616], [9.6, 10.353, 17.399], [4.456, 10.238, 21.494], [4.433, 0.051, 19.261], [0.953, 3.548, 23.026], [5.772, 8.164, 18.065], [7.593, 8.367, 15.871], [6.205, 6.4, 21.016], [2.704, 7.654, 22.598], [9.667, 4.903, 17.443], [2.704, 2.401, 22.593], [4.46, 4.131, 17.574], [9.705, 2.403, 22.594], [2.537, 5.389, 17.252], [0.982, 9.136, 17.586], [0.95, 8.801, 23.02], [0.954, 4.988, 21.5], [9.74, 6.492, 18.826], [6.234, 0.114, 17.27], [2.707, 1.154, 21.006], [7.865, 0.011, 19.401], [2.53, 6.56, 18.918], [4.45, 3.548, 23.022], [6.412, 6.547, 18.985], [4.432, 9.45, 17.253], [9.708, 3.873, 21.207], [7.948, 1.111, 22.963], [0.98, 5.179, 19.347], [0.961, 6.36, 22.97], [0.953, 10.24, 21.493], [7.962, 5.197, 19.394], [2.709, 6.404, 21.014], [2.703, 9.128, 21.211], [9.704, 6.399, 21.016], [7.956, 6.359, 22.971], [0.744, 2.398, 18.652], [6.156, 1.417, 18.838], [6.203, 1.15, 21.007], [4.456, 8.797, 23.019], [6.206, 7.651, 22.598], [0.806, 3.283, 15.637], [7.913, 3.353, 15.482], [9.705, 7.656, 22.595], [4.464, 5.54, 19.218], [2.911, 8.184, 17.82], [6.203, 2.402, 22.591], [7.956, 4.989, 21.498], [4.455, 6.357, 22.975], [2.723, 0.229, 17.173], [4.468, 2.609, 19.209], [4.568, 8.663, 15.479], [0.095, 1.802, 13.338], [1.706, 9.32, 12.171], [6.006, 2.83, 17.281], [3.903, 2.311, 11.87], [1.611, 1.272, 15.031], [2.791, 8.527, 14.279], [9.581, 7.98, 15.08], [8.088, 7.729, 18.999], [3.459, 2.35, 14.001], [9.603, 3.786, 14.19], [6.06, 6.79, 15.348], [5.805, 2.768, 14.722], [2.361, 6.43, 13.818], [9.971, 7.758, 17.23], [2.744, 4.341, 14.79]]}, "run_times": ["melt and quench of 2 cells with the learned potential PET-MAD, 64 runs (160 atoms): 2,224 to 5,007 s each on 4 vCPUs (AMD EPYC, Intel Xeon).", "r²SCAN relaxation, 128 runs (160 atoms): 94 to 841 s each on 16 vCPUs (AMD EPYC, Intel Xeon).", "HSE06 single point, 4 runs (160 atoms): 440 to 697 s each on 16 vCPUs (AMD EPYC, Intel Xeon)."]}